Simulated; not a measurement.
{"formula": "Nd2Co12P7", "space_group": "P-6", "property": "orbital make-up of the electronic states", "method": {"name": "r²SCAN, with Löwdin's projections of the states", "program": "our DFT code", "known_error": "In our tests on 61 crystals, our DFT code and VASP agreed within 0.05 eV on a centre and 1 point on a share nine times in ten, but another choice of orbitals often changes a share by 10 to 60% of itself, and typically moves a centre by 0.1 eV, or by 0.3 for an early metal's d and 0.7 for a metal's p."}, "notes": ["Our DFT code projects the states on free atoms' orbitals, made orthogonal by Löwdin's method, and our own script averages over energy, so counts and shares are approximate.", "A shell's centre is the mean energy of the middle 80% of its filled states, over all its element's atoms, and its marks are the means around their 10% and 90% points. Its count includes its share of the bonds, so a formally empty shell has one too.", "Energies are from the Fermi level, and states are counted down to −12 eV, or −17 for Nd 5d and P 3p. A shell may have gaps between its marks, so its centre is a mean and needn't be a level. Weight in a distant band can pull a mark far out, and the centre too.", "Densities of states are of both spins, and are converged to about 5%, except beside narrow peaks and in dips. Those at the Fermi level are averaged over about 0.1 eV, so beside a steep edge they take in its tail.", "The rest of the states lies in shells that aren't named, such as most elements' outer s, or in no orbital, as between the atoms. Most metals' empty p shells aren't projected on, so their neighbours' counts and shares take in part of that weight.", "The d shell of Nd is wide enough to take in part of the neighbours' states, so its weight in the filled states and at the Fermi level can be too high.", "The remaining notes are on the crystal's structure and ground state.", "Nd is calculated as trivalent, with its 4f electrons held in the core, so their moment and levels are left out. Its PAW file is pslibrary's, regenerated with an added f projector that was set by agreement with VASP.", "r²SCAN can give a metal moments that are too large, or that the real one lacks, and can choose the wrong order."], "structure": {"cell": {"a": 8.977, "c": 3.686}, "sites": [["Nd", "1a", 0, 0, 0], ["Nd", "1d", "1/3", "2/3", 0.5], ["Co", "3j", 0.0917, 0.3919, 0], ["Co", "3j", 0.3954, 0.2137, 0], ["Co", "3k", 0.0482, 0.762, 0.5], ["Co", "3k", 0.551, 0.1255, 0.5], ["P", "1e", "2/3", "1/3", 0], ["P", "3j", 0.0742, 0.6366, 0], ["P", "3k", 0.2683, 0.0416, 0.5]], "relaxed_in": "r²SCAN", "starting_structure": "a calculated one from the Materials Project"}, "values": {"filled_shells": {"Nd 5d": {"electrons_per_atom": 2.7, "centre_eV": -3.45, "lower_mark_eV": null, "upper_mark_eV": -0.6}, "Co 3d": {"electrons_per_atom": 7.9, "centre_eV": -2.28, "lower_mark_eV": -4.8, "upper_mark_eV": -0.8}, "P 3p": {"electrons_per_atom": 3.7, "centre_eV": -5.27, "lower_mark_eV": -7.2, "upper_mark_eV": -2.5}}, "states_at_the_fermi_level_per_eV_per_atom": 0.38, "mean_states_per_eV_per_atom_in_ranges_from_the_fermi_level": {"−1.5 to 0 eV": 1.08, "−0.3 to 0 eV": 0.35, "0 to 0.3 eV": 0.35, "0 to 1.5 eV": 0.57}, "shares_at_the_fermi_level_percent": {"Co 3d": 67, "P 3p": 18, "Nd 5d": 9, "the rest": 6}, "states_at_the_fermi_level_per_eV_per_atom_of_its_element": {"Nd 5d": 0.36, "Co 3d": 0.44, "P 3p": 0.2}}, "ground_state": {"method": "r²SCAN", "program": "our DFT code", "energy_above_hull_meV_per_atom": 0, "magnetic_order_without_4f_moments": "ferromagnetic"}, "notes_on_the_results": {"notes": ["Part of Nd 5d lies far down, among the s bands, which pull its lower mark down to −9.8 eV, so that isn't given as a value.", "Within 1.5 eV of the Fermi level the density of states, per eV and atom and averaged over about 0.1 eV, is highest (1.95) at −1.35 eV. Within 1.5 eV of the Fermi level it is lowest (0.32) at −0.15 eV."]}, "run_times": {"this_property": ["Our DFT code, r²SCAN single point with density of states (21 atoms, 250 k-points, 1,458-point k-mesh for the density of states, spin-polarised): 3.9 min on 16 vCPUs (AMD EPYC)."]}}